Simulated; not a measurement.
{"material": "amorphous SiO₂/largely crystalline HfO₂ with an oxide layer of 50% Nb and 50% P", "family": "dipole layers between amorphous silica and largely crystalline hafnia", "design": {"dopant": "P", "codopant": "Nb", "share": 50}, "added_cations_1e14_per_cm2": {"Nb": 3.63, "P": 3.63}, "method": "Learned potentials made this structure. NEP89 quenched the two films, and PET-MAD relaxed them, and then, with every mass set to 25 u, melted the middle of the stack at 5000 K, held it at 3200 K for 4.5 ps, cooled it to 1400 K in 9 ps and then to 100 K, and relaxed it. r²SCAN at 500 eV (PAW, Γ point, dipole correction) then relaxed it for up to 12 steps, towards 0.12 eV/Å. Atoms tagged 0 stayed where the potentials put them, and those tagged 2 moved as one body. The undoped stacks' and crystalline oxides' values were calculated beforehand in the DFT code, with the same PAW files. A threshold shift is the vacuum step of a blank, which is the same stack with a layer of HfO₂, less this stack's. In trials with P alone, no chain of bonds joined the silica to the hafnia in 3 of 16 cells. The shift of such a cell is that of two separate faces with the oxide between them, and not of a bonded gate stack.", "check_against_measurements": "This method missed its check: for six elements, differences between mean shifts were 0.32 V off, where 0.25 was allowed and predicting no change gives 0.44. That supports a large change's direction, and not its size. The other quantities are unchecked. No measured shift was compared for Nb. No measured shift was compared for P.", "limits": "There is no silicon channel, gate metal or fixed charge, and the layer was put at the interface by hand. The potentials have no explicit long-range electrostatics. PET-MAD's energies favour large dipoles more than r²SCAN's do, so it probably exaggerates differences between layers. The slab's free faces can set its gap. The melt's height is fixed by an assumed volume for each oxide, which the added thickness mostly repeats.", "note": "This is one small glass. Its step scatters from glass to glass by 0.6 to 1.2 V, depending on the layer, so only the mean of many is a prediction. A state's shares are as the DFT code divides it among the atoms, and another division would give other shares.", "zero_of_the_shifts": "The blank only adds HfO₂ to HfO₂, which should shift nothing, yet its vacuum step lies 0.26 ± 0.05 V from that of the stack with no layer, for an unknown cause. So the zero of these shifts is unsure by about that much, and those from the blank were mostly more negative than the measured ones.", "threshold_shift_of_all_cells_V": {"mean": -0.368, "standard_error": 0.099, "cells": 125, "mean_from_the_stack_with_no_layer": -0.098}, "r2SCAN": {"vacuum_step_hafnia_less_silica_eV": -3.733, "slab_gap_eV": 1.569, "highest_filled_state_shares": {"Si": 0.03, "O": 0.96, "Hf": 0.01, "Nb": 0.0, "P": 0.0}, "lowest_empty_state_shares": {"Si": 0.01, "O": 0.31, "Hf": 0.05, "Nb": 0.63, "P": 0.0}, "threshold_shift_V": 2.36, "largest_force_left_eV_per_angstrom": 0.351, "dopants": {"Nb": {"effective_coordination_number": 4.56, "oxygen_bond_angstrom": 1.914, "share_of_its_oxygens_on_Si": 0.18, "share_of_its_oxygens_on_Hf": 0.53}, "P": {"effective_coordination_number": 3.91, "oxygen_bond_angstrom": 1.529, "share_of_its_oxygens_on_Si": 0.19, "share_of_its_oxygens_on_Hf": 0.56}}, "Si_O_Si_bridges": 41, "oxygens_on_one_Si": 14, "O_O_bonds": 0}, "structure_from_the_learned_potentials": {"cell_angstrom": [10.5, 10.5, 30.0], "elements": "Si Si Si O Si O Si O O O O Si Si Si Si O O Si O Si Si O O Si O Si O O Si O O Si O Si O Si Si O Si Si Si O O O O O O O O Si O O O O Si O O O O O O O O O O O O O O O O O O Hf Hf O O O O O O O O O Hf O O O O O O O O Hf O O O Hf O Hf O O Hf O Hf Hf Hf O O O Hf O O Hf Hf O O Hf O O Hf Hf O O O Hf Hf O O Hf Hf O Hf O O O O Hf Hf O O Hf O O O Nb P O Nb O O Nb O P O O O P O P O O O O Nb O O O O O O O", "tags": "1011110001110111010111011010011010000100011100000101010010010000010101112111121121112221222121112212112211222222221122221121211112112121121212211111111111111111111111111111", "positions_angstrom": [[9.414, 8.855, 15.524], [4.583, 10.281, 6.158], [4.372, 6.327, 10.679], [0.619, 10.414, 11.748], [1.382, 9.754, 17.146], [8.523, 4.328, 10.017], [7.96, 3.932, 8.544], [3.571, 0.845, 5.401], [2.392, 4.998, 7.663], [2.512, 0.536, 9.652], [5.7, 6.544, 9.756], [7.361, 3.778, 12.632], [2.43, 1.911, 5.918], [1.602, 9.962, 10.507], [5.387, 2.286, 10.539], [0.599, 8.912, 9.709], [4.439, 0.126, 7.761], [10.089, 4.376, 13.391], [9.932, 1.533, 7.417], [8.813, 5.532, 11.085], [8.05, 1.165, 11.155], [0.321, 8.783, 16.404], [4.771, 2.489, 8.939], [9.962, 10.262, 12.896], [6.083, 3.577, 11.228], [3.667, 1.329, 8.563], [3.123, 6.608, 9.713], [2.744, 3.464, 5.489], [8.448, 7.494, 6.715], [7.553, 5.373, 12.086], [2.676, 9.068, 11.382], [3.612, 7.319, 6.446], [0.171, 5.263, 14.72], [7.721, 10.218, 5.977], [0.664, 5.128, 5.797], [2.115, 6.365, 8.494], [6.062, 6.389, 8.184], [8.26, 2.523, 11.984], [2.249, 4.91, 6.038], [8.604, 1.15, 8.271], [9.87, 1.815, 5.813], [10.415, 0.889, 13.976], [9.093, 7.029, 10.475], [10.142, 5.192, 12.002], [9.361, 3.34, 5.476], [0.924, 1.578, 5.348], [7.606, 2.42, 8.086], [9.434, 7.773, 7.993], [8.337, 8.736, 5.675], [10.19, 7.583, 9.387], [4.711, 6.505, 7.324], [6.54, 1.125, 10.576], [7.852, 10.403, 7.59], [0.972, 0.755, 16.556], [9.651, 4.77, 6.219], [9.295, 4.494, 7.792], [0.664, 6.321, 9.151], [6.132, 10.405, 5.632], [3.072, 6.178, 5.389], [8.6, 4.014, 13.85], [4.128, 8.732, 5.859], [7.008, 7.414, 7.409], [8.808, 6.131, 5.885], [6.715, 4.896, 8.174], [2.352, 7.602, 7.455], [8.588, 7.518, 15.836], [8.712, 0.802, 5.234], [4.556, 9.693, 12.891], [2.51, 1.845, 7.545], [8.993, 0.978, 9.822], [8.559, 10.145, 16.13], [6.144, 3.446, 13.671], [8.681, 1.685, 24.693], [2.884, 5.377, 18.15], [5.558, 0.011, 20.409], [3.838, 5.977, 16.556], [4.568, 7.028, 18.988], [8.65, 3.436, 22.738], [3.536, 10.474, 19.836], [10.384, 2.494, 18.532], [0.996, 8.671, 24.766], [4.968, 8.624, 21.012], [6.291, 5.188, 20.91], [8.868, 3.917, 20.128], [4.805, 5.173, 23.223], [8.684, 8.677, 24.702], [8.648, 10.424, 22.746], [0.712, 3.204, 13.335], [5.925, 3.426, 22.926], [3.435, 1.677, 24.705], [8.653, 6.935, 22.737], [4.879, 1.897, 21.109], [0.68, 6.929, 22.937], [3.442, 3.238, 20.534], [0.424, 5.215, 21.203], [4.3, 3.77, 18.539], [3.436, 8.668, 24.693], [7.394, 6.926, 24.319], [3.509, 5.207, 20.952], [10.061, 5.181, 23.224], [6.287, 4.473, 17.129], [1.216, 9.876, 18.792], [7.389, 3.431, 24.319], [3.401, 6.906, 22.745], [6.708, 0.494, 16.846], [1.526, 10.447, 20.756], [10.061, 8.676, 23.236], [3.395, 10.43, 22.748], [3.396, 3.417, 22.739], [3.434, 5.164, 24.699], [10.061, 1.678, 23.231], [0.994, 1.679, 24.761], [0.991, 5.179, 24.757], [7.392, 10.428, 24.327], [1.969, 6.495, 21.097], [1.958, 1.974, 20.878], [0.673, 3.428, 22.94], [2.145, 10.424, 24.336], [6.245, 8.674, 24.75], [0.674, 10.426, 22.953], [0.242, 3.306, 20.326], [4.375, 3.618, 12.834], [6.24, 5.177, 24.748], [9.77, 8.981, 13.92], [8.681, 5.185, 24.69], [6.225, 7.05, 20.127], [7.227, 3.386, 20.866], [7.329, 1.196, 20.874], [10.092, 1.397, 21.091], [2.144, 6.92, 24.33], [3.293, 8.603, 19.09], [2.22, 8.529, 20.939], [4.804, 1.678, 23.229], [10.171, 9.191, 21.076], [6.242, 1.684, 24.752], [5.434, 10.233, 15.539], [5.993, 10.251, 18.507], [4.812, 8.672, 23.226], [7.562, 6.096, 16.728], [5.92, 10.427, 22.942], [1.916, 3.985, 19.319], [2.145, 3.424, 24.328], [5.926, 6.923, 22.928], [7.323, 6.816, 18.52], [4.943, 9.599, 10.335], [8.694, 10.307, 20.564], [5.671, 3.318, 17.86], [8.525, 10.475, 12.169], [9.677, 1.376, 17.335], [2.462, 0.067, 14.597], [2.918, 9.19, 17.089], [1.379, 1.929, 14.598], [9.281, 4.92, 16.816], [4.24, 9.031, 11.472], [4.517, 7.533, 11.804], [3.997, 5.038, 11.52], [5.987, 6.576, 15.466], [4.503, 6.3, 15.213], [3.027, 2.6, 14.204], [0.104, 4.63, 16.132], [5.399, 2.109, 16.977], [1.989, 6.889, 19.087], [0.26, 3.065, 15.948], [7.368, 8.998, 20.503], [3.959, 9.562, 14.67], [6.51, 2.867, 19.052], [8.976, 0.216, 18.715], [4.15, 5.26, 14.215], [4.152, 2.043, 11.562], [3.836, 7.668, 14.787], [8.082, 2.052, 16.796], [1.302, 5.113, 16.925]]}, "structure_after_r2SCAN": {"cell_angstrom": [10.5, 10.5, 30.0], "elements": "Si Si Si O Si O Si O O O O Si Si Si Si O O Si O Si Si O O Si O Si O O Si O O Si O Si O Si Si O Si Si Si O O O O O O O O Si O O O O Si O O O O O O O O O O O O O O O O O O Hf Hf O O O O O O O O O Hf O O O O O O O O Hf O O O Hf O Hf O O Hf O Hf Hf Hf O O O Hf O O Hf Hf O O Hf O O Hf Hf O O O Hf Hf O O Hf Hf O Hf O O O O Hf Hf O O Hf O O O Nb P O Nb O O Nb O P O O O P O P O O O O Nb O O O O O O O", "tags": "1011110001110111010111011010011010000100011100000101010010010000010101112111121121112221222121112212112211222222221122221121211112112121121212211111111111111111111111111111", "positions_angstrom": [[9.958, 9.382, 15.484], [4.583, 10.281, 6.158], [4.386, 6.408, 10.671], [0.755, 10.683, 11.635], [1.991, 10.307, 16.954], [8.508, 4.411, 9.994], [7.96, 3.932, 8.544], [3.571, 0.845, 5.401], [2.392, 4.998, 7.663], [2.59, 0.6, 9.658], [5.72, 6.565, 9.759], [7.939, 3.812, 12.865], [2.43, 1.911, 5.918], [1.675, 10.034, 10.467], [5.411, 2.362, 10.53], [0.652, 8.958, 9.735], [4.439, 0.126, 7.761], [10.657, 4.495, 13.098], [9.932, 1.533, 7.417], [8.952, 5.568, 11.014], [8.13, 1.252, 11.167], [0.87, 9.338, 16.333], [4.771, 2.489, 8.939], [10.222, 10.636, 12.868], [6.072, 3.726, 11.065], [3.667, 1.329, 8.563], [3.118, 6.632, 9.724], [2.744, 3.464, 5.489], [8.448, 7.494, 6.715], [7.894, 5.349, 12.239], [2.78, 9.206, 11.381], [3.612, 7.319, 6.446], [0.654, 5.582, 14.315], [7.721, 10.218, 5.977], [0.664, 5.128, 5.797], [2.115, 6.365, 8.494], [6.062, 6.389, 8.184], [8.481, 2.656, 11.86], [2.249, 4.91, 6.038], [8.604, 1.15, 8.271], [9.87, 1.815, 5.813], [10.753, 1.305, 13.875], [9.136, 7.106, 10.495], [10.417, 5.2, 11.697], [9.361, 3.34, 5.476], [0.924, 1.578, 5.348], [7.606, 2.42, 8.086], [9.434, 7.773, 7.993], [8.337, 8.736, 5.675], [10.219, 7.643, 9.375], [4.711, 6.505, 7.324], [6.587, 1.21, 10.703], [7.852, 10.403, 7.59], [1.615, 1.305, 16.384], [9.651, 4.77, 6.219], [9.295, 4.494, 7.792], [0.667, 6.361, 9.155], [6.132, 10.405, 5.632], [3.072, 6.178, 5.389], [9.3, 3.955, 13.801], [4.128, 8.732, 5.859], [7.008, 7.414, 7.409], [8.808, 6.131, 5.885], [6.715, 4.896, 8.174], [2.352, 7.602, 7.455], [9.146, 8.08, 15.892], [8.712, 0.802, 5.234], [4.837, 9.888, 12.662], [2.51, 1.845, 7.545], [8.999, 0.961, 9.819], [9.12, 10.724, 15.991], [6.642, 3.411, 13.697], [9.416, 2.252, 24.466], [3.216, 5.724, 17.708], [6.309, 0.572, 20.138], [4.418, 6.397, 16.347], [5.492, 7.879, 18.768], [9.386, 4.003, 22.511], [4.3, 10.959, 19.556], [10.969, 3.102, 18.276], [1.732, 9.238, 24.539], [5.798, 9.257, 20.927], [6.931, 5.75, 20.788], [9.481, 4.497, 19.881], [5.54, 5.741, 22.996], [9.42, 9.245, 24.475], [9.383, 10.992, 22.519], [1.383, 3.455, 13.052], [6.66, 3.994, 22.699], [4.17, 2.245, 24.478], [9.389, 7.503, 22.51], [5.577, 2.44, 20.887], [1.416, 7.497, 22.71], [4.128, 3.784, 20.294], [1.094, 5.78, 20.974], [4.785, 4.304, 18.24], [4.172, 9.236, 24.466], [8.13, 7.494, 24.092], [4.193, 5.741, 20.75], [10.796, 5.749, 22.997], [6.806, 5.026, 16.894], [1.972, 10.396, 18.595], [8.125, 3.998, 24.092], [4.137, 7.474, 22.518], [7.209, 1.069, 16.461], [2.339, 10.952, 20.541], [10.796, 9.244, 23.008], [4.131, 10.998, 22.521], [4.132, 3.985, 22.512], [4.17, 5.732, 24.472], [10.797, 2.246, 23.004], [1.729, 2.247, 24.534], [1.727, 5.746, 24.53], [8.128, 10.996, 24.1], [2.69, 7.021, 20.817], [2.685, 2.481, 20.633], [1.408, 3.996, 22.713], [2.881, 10.992, 24.109], [6.981, 9.242, 24.523], [1.41, 10.994, 22.726], [0.836, 3.851, 20.096], [4.861, 3.837, 12.76], [6.975, 5.745, 24.521], [10.24, 9.35, 13.888], [9.417, 5.753, 24.462], [6.995, 7.661, 20.025], [7.851, 3.954, 20.63], [8.057, 1.771, 20.594], [10.784, 1.988, 20.89], [2.88, 7.488, 24.102], [3.998, 9.13, 18.717], [3.017, 9.021, 20.643], [5.54, 2.246, 23.001], [10.935, 9.761, 20.859], [6.978, 2.251, 24.525], [5.886, 10.718, 15.232], [6.742, 10.881, 18.208], [5.548, 9.24, 22.999], [8.102, 6.644, 16.653], [6.655, 10.995, 22.715], [2.509, 4.509, 19.142], [2.88, 3.992, 24.1], [6.662, 7.49, 22.701], [8.113, 7.22, 18.499], [4.993, 9.641, 10.13], [9.456, 10.888, 20.316], [6.187, 3.878, 17.621], [8.698, 10.698, 12.291], [10.241, 1.988, 17.061], [2.836, 0.387, 14.284], [3.517, 9.727, 16.742], [1.925, 2.204, 14.401], [9.678, 5.346, 16.4], [4.344, 9.138, 11.326], [4.599, 7.669, 11.732], [4.022, 5.205, 11.638], [6.56, 7.251, 15.423], [5.164, 6.761, 15.037], [3.563, 2.984, 14.336], [0.498, 5.032, 15.745], [5.924, 2.659, 16.761], [2.8, 7.341, 18.776], [0.732, 3.482, 15.683], [8.141, 9.568, 20.222], [4.4, 9.939, 14.461], [6.986, 3.501, 18.867], [9.836, 0.764, 18.517], [5.079, 5.649, 14.078], [4.283, 2.165, 11.702], [4.357, 8.034, 14.588], [8.594, 2.609, 16.661], [1.636, 5.617, 16.583]]}, "run_times": ["melt and quench of 2 cells with the learned potential PET-MAD, 64 runs (172 atoms): 2,159 to 6,848 s each on 4 vCPUs (AMD EPYC, Intel Xeon).", "r²SCAN relaxation, 127 runs (172 atoms): 137 to 785 s each on 16 vCPUs (AMD EPYC, Intel Xeon).", "HSE06 single point, 4 runs (172 atoms): 536 to 922 s each on 16 vCPUs (AMD EPYC, Intel Xeon)."]}